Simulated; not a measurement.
{"formula": "BaMg6In2", "space_group": "P4/mmm", "property": "plasma frequency and Fermi velocity", "method": {"name": "r²SCAN", "program": "The DFT code and BoltzTraP2 26.3.1", "known_error": "In our tests on 28 metals, its plasma frequencies missed the measured ones by 13% in the median and were mostly too high, most of all in the magnets Fe and FeSn, at 1.7 and 2.6 times the measured."}, "notes": ["BoltzTraP2 interpolated the bands from 228 irreducible k-points. The sums over the Fermi surface are at 300 K, without spin–orbit coupling. The plasma frequency is Drude's, unscreened. All electrons are taken to have one mean free path λ, which isn't calculated. Correlations that make electrons heavier are left out."], "values": {"plasma_frequency_eV": 4.96, "rms_fermi_velocity_1e5_m_per_s": 8.29, "resistivity_times_mean_free_path_1e-16_ohm_m2": 17.3, "lowest_plasma_frequency_eV": 4.78, "highest_plasma_frequency_eV": 5.31, "resistivity_times_mean_free_path_along_best_axis_1e-16_ohm_m2": 15.9, "resistivity_times_mean_free_path_along_worst_axis_1e-16_ohm_m2": 18.0}, "structure": {"cell": {"a": 4.872, "c": 10.117}, "sites": [["Ba", "1a", 0, 0, 0], ["Mg", "1b", 0, 0, 0.5], ["Mg", "1d", 0.5, 0.5, 0.5], ["Mg", "4i", 0, 0.5, 0.3037], ["In", "2h", 0.5, 0.5, 0.1449]], "relaxed_in": "r²SCAN", "starting_structure": "a calculated one from the Alexandria database"}, "ground_state": {"method": "r²SCAN", "program": "dft", "energy_above_hull_meV_per_atom": 11, "magnetic_order": "none"}, "notes_on_the_results": {"notes": ["The plasma frequency is 4.78 eV in the ab plane and 5.31 along c, with a root mean square of 4.96. On their own k-mesh, these sums have 0.37 states per eV and atom at the Fermi level.", "The resistivity times λ is 18.0 × 10⁻¹⁶ Ω m² in the ab plane and 15.9 along c, with a harmonic mean of 17.3."]}, "run_times": {"this_property": ["r²SCAN single point with band energies (9 atoms, 192 k-points, bands at 40 k-points): 18 s on 4 vCPUs (AMD EPYC).", "r²SCAN single point with band energies, 4 runs (9 atoms, 192 k-points): from 7 s (bands at 228 k-points) to 19 s (bands at 320 k-points) on 16 vCPUs, summing to 43 s.", "BoltzTraP2, band interpolation and Boltzmann transport, 3 runs (9 atoms, 6 bands): from 7 s (40 irreducible k-points) to 8 s (228 irreducible k-points) on 4 vCPUs (AMD EPYC), summing to 22 s.", "Together these used 14 vCPU-minutes."]}}